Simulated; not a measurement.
{"title": "Selective deposition: Mo(cht)(CO)₃ [tricarbonyl(cycloheptatriene)molybdenum] on a layer of the inhibitor Si(nPr)(OMe)₃ [trimethoxy(propyl)silane] on bare Mo(110)", "layer": {"each_molecule_binds_by": "Si(nPr)(OMe)₃ → SiC₅H₁₃O₂* + CH₂O* + ½ H₂", "molecules_in_the_full_cell": 3, "molecules_per_nm2": 2.0, "note": "The layer is taken as given here, whether or not it would form and last at a process's temperature."}, "notation": "A star marks what is bound to the surface, and an inhibitor's group is written as its formula in square brackets.", "series": [{"series": "Selective deposition: Mo(cht)(CO)₃ [tricarbonyl(cycloheptatriene)molybdenum] on a layer of Si(nPr)(OMe)₃ [trimethoxy(propyl)silane] on each surface", "what_changes": "the surface"}, {"series": "Selective deposition: each precursor on a layer of Si(nPr)(OMe)₃ [trimethoxy(propyl)silane] on bare Mo(110)", "what_changes": "the precursor"}, {"series": "Selective deposition: Mo(cht)(CO)₃ [tricarbonyl(cycloheptatriene)molybdenum] on a layer of each inhibitor on bare Mo(110)", "what_changes": "the inhibitor"}], "method": {"slab": "The slab was cut from the bulk crystal, with 4 atomic layers. The lowest 2 are held at the bulk's places. Its pattern was then repeated in a wider cell. Learned potentials proposed the layer's packing. For this record DFT relaxed all but the 44 held atoms of the slab's 163 (Mo₈₈Si₃C₁₈H₄₅O₉), in a periodic cell of 12.96 by 13.34 Å at 117° (1.54 nm²) that is 30 Å high. Those atoms and that height are the full layer's.", "dft": "Plane-wave PAW DFT, with a cutoff of 540 eV (around which the plane waves fade out), a 2×2 mesh of k-points shifted from Γ by 0.5 and 0.5 of a step, Gaussian smearing of 0.2 eV and a dipole correction. Each gas is one molecule in a box, at the same cutoff. Structures were converged on r²SCAN+rVV10's own forces, to 0.05 eV/Å, or at worst 0.1, unless a doubt says otherwise, by our optimiser, in which a learned potential only chooses the next point. Each energy is then a single point with a search for lower electronic states, magnetic ones included. The values in optB88-vdW and rev-vdW-DF2 are such single points on r²SCAN+rVV10's structures, and not those methods' own minima or saddles.", "search": "The structures were proposed by the potential PET-MAD (PET-MAD-S 1.6, learned from r²SCAN without spin), with D3(BJ) added. For binding, the whole precursor was dropped on the layer from up to 32 starts, and the lowest were briefly annealed with the layer. A reaction's own start counts as bound too, unless the potential's way in to it has a hump that would hinder it. A lower start behind such a hump is noted, or listed as a reaction if it binds by over 1.8 eV. Each search's energies count from the lowest, in DFT, of a few forms of the layer alone, among them any lower one that it had itself made. These reactions were searched, unless a note says otherwise: the sort that is fastest on the clean face and up to two others, at the roomiest places that the layer leaves, and the likeliest of a few sorts of attack on the inhibitor. For each, the precursor was lowered into the layer from up to 32 starts, held with its bonds half made, and annealed. The lowest structures were climbed to saddles, or scanned along those bonds. Where the top was low, the precursor was also drawn back out by stages, to look for a higher point on its way in. DFT then converged the best path's top and its products, but didn't follow the path between them. A saddle has a negative curvature in DFT along the reacting bonds, and may have soft unstable motions besides. Where none was reached, the top is a structure that springs held, without the springs' energy, which can lie above or below the true saddle. Where the way in has a top too, the values are for the one whose free energy at 500 K is estimated to be higher, and each rate takes whichever is higher by its own method and temperature. A second learned potential also annealed some of the best structures, and its structure is used where DFT found that clearly lower. A lower pose or path, or another reaction altogether, may exist.", "warnings": "The optimiser's points go through the program's interface for dynamics, which can warn of a trajectory's energy whenever the search jumps to an unrelated structure. A real change of electronic state at a given structure shows against its single point, and is then listed as a doubt.", "states": "All of these are r²SCAN+rVV10's, unless a key names another method. An atom's number is its place in the cell, and a bonded neighbour is any atom within about 1.3 times the sum of the covalent radii, which at a saddle can be a mere contact. Energies count from the surface before the step, with any arriving gas far away. The dipole is the whole cell's, and is positive where its positive end is on top. The room above a site is the mean distance to the inhibitors' nearest heavy atom from points 1.5, 3 and 4.5 Å above it, each counted up to 6 Å. Positions are those of the precursor and the atoms that hold it, with the vacuum along +z.", "rates": "Rates are by transition-state theory, from each named method's energies on r²SCAN+rVV10's structures, with a value for each temperature. The spread is the range of the methods' logarithms. rev-vdW-DF2 and optB88-vdW are close kin, so their agreement shows little. Gases are ideal, with their translation, rigid rotation, symmetry number and spin. Estimated vibrations come from a rule of ours, which turns a gas's rigid motions into soft vibrations and is fitted to calculated ones, so their prefactors are only typical ones. On 919 calculated states, most of them outside that fit, it misses the free energy's thermal part by 12% on average (about 13-fold in a rate at 280 °C), and by far more with bulky ligands, so it's shifted to match a like calculated state where there is one. For a bulky precursor that is bonded or reacting on an insulator's layer, that shift instead comes from fits of ours to how tightly its structure is held, made on about 4,000 calculated states. With each face left out in turn, they miss those states' thermal part by 5% on average (about threefold in a rate at 250 °C). They're less sure in the most crowded states, and at a top that is no saddle. On a conductor's layer the same fits are used, and are less sure, since they were made on insulators. They're corrected there by half of their mean miss on the clean face, for that precursor or else for others. Every site is taken to cover 0.2 nm², to match the calculated one, to ignore its neighbours and to trap each molecule that strikes it while it's empty. Desorption follows from that by detailed balance. “At once” marks a constant over kT/h, about 10¹³ s⁻¹, where this theory fails and no spread is given. A reaction's rate is how fast an unreacted site is converted for good, if that were its only reaction. A product can fall back until its by-product leaves, or until a further step uses it up, which is assumed to take a second. Only the time that a site spends unreacted is counted, so a rate can exceed that step's. A reaction with no barrier, whose product lies below the bound molecule, is taken straight from the gas, with no wait as that molecule, so its rate is an upper limit. The rate includes the wait for a molecule, so it can't exceed the collisions, and methods that all reach that limit may still differ on the barrier. Tunnelling, other conformers and a weakly bound molecule's free gliding are left out, so the spread isn't the whole error. These are single steps on an ideal face, and not rates of growth."}, "known_errors": ["This method's transition states missed our check against measurements: r²SCAN+rVV10 put 18 of 19, mostly of small molecules on silicon and metals, lower against the gas than experiments do, and was off by 0.38 eV on average (76% of their mean size, or 3.7 decades in a rate at 250 °C), and rev-vdW-DF2 by 0.30 eV (59%). A second check judged r²SCAN+rVV10's mean errors by pass marks that we fixed beforehand. Its measurements are mostly of small molecules, and its desorptions mostly of weakly bound ones, near 200 K. The 55 free-energy barriers to desorption from metals were 22% off, mostly too high, which passes, but is no better than guessing one value for all (rev-vdW-DF2 was 30% off, mostly too low, and misses). Without Au and Ag r²SCAN+rVV10's error is 32%, which would miss. The 31 on bare oxides and graphite were 18% off, which passes (rev-vdW-DF2 was 29% off, and misses). The 20 prefactors of desorption were 1.5 decades off, mostly too high, which only just passes, but is no better than guessing one value for all. The 16 free-energy barriers to a first reaction on metals were 26% off, mostly too low, which misses (rev-vdW-DF2 was 26% off, mostly too low, and misses). The 14 free-energy barriers to a layer's decomposition on metals were 51% off, mostly too high, which misses, and is no better than guessing one value for all (rev-vdW-DF2 was 50% off, and misses). The worst was four times too high, in a perfect layer that left its fragments no free site, and 3 more layers gave no value. The 10 chances that a precursor reacts at a collision were 4.2 decades off, too high in 8, which misses, and is no better than guessing one value for all (rev-vdW-DF2 was 4.0 decades off, too high in 8, and misses). About half of those references are our estimates from the dose that saturates a face, whereas the calculation is for its best site. The 12 chances that H₂ or CH₄ reacts at a collision with a metal were 1.6 decades off, too high in 12, which passes (rev-vdW-DF2 was 1.0 decades off, too high in 10, and passes). The 43 full layers' densities were 27% off, which misses. On metals the outcome was right for 42 of 43 molecules that react on heating, and 18 of 27 that leave whole, which misses. Another 5 of its slowest cases hadn't ended. No rate was checked for a precursor of Mo, Ru or Hf, on a native oxide, or for any precursor on a layer.", "The layer is one packing in a small periodic cell, on an ideal slab, and a missing molecule repeats in every cell. A real layer has a range of gaps, and boundaries and dirt, and can spread aside to make room. A co-reactant can also change it, as by hydrolysing a silane's remaining ligands. So these numbers don't say whether a real film grows. No barrier in a layer has been checked against a measurement.", "Forty cases on layers were searched again, from another seed and with twice the effort. In r²SCAN+rVV10, 76 bound states moved by 0.06 eV on average (5% of the binding), and three were lower by 0.2 to 0.9 eV. 126 reactions' tops moved by 0.15 eV (13% of their mean distance from the gas's level): 12 were lower by 0.2 to 1.3 eV, and 14 higher by 0.2 to 1.0. So the fastest rate at 250 °C moved over a hundredfold on 17 of 75 faces. Both searches share their potentials and their rules for sites, and can miss the same path.", "Outside the rates, energies are electronic ones, extrapolated to no smearing, with no zero-point, thermal or entropy terms and no spin–orbit coupling. They hold for this slab and coverage, and the slab's size wasn't varied for this case.", "These are calculated steps on ideal slabs, and no forecast of whether or where a film grows, even where the methods agree. A rule that we built on such steps called 22 of 50 published cases of selective deposition rightly (44%), where always saying “no selectivity” gets 25."], "on_the_full_layer": {"the_layer_alone": {"room_above_the_roomiest_site_Å": 2.8, "work_function_eV": 2.99, "dipole_e_Å": 1.58}, "binding": {"value": {"quantity": "adsorption energy of the whole precursor, which is negative where it binds", "eV": {"r²SCAN+rVV10": -0.78, "optB88-vdW": -0.94, "rev-vdW-DF2": -0.66}, "agreement": "The slab's 3 methods with dispersion agree on the sign, and span 0.28 eV, or 36% of r²SCAN+rVV10's value."}, "held_by": "no bond or hydrogen bond, going by distances", "shortest_distances_Å": {"its H to an inhibitor's H": 2.08}, "height_of_its_Mo_above_the_undisturbed_layer's_highest_heavy_atom_Å": 1.6, "bader_charge_of_the_bound_molecule_e": -0.03, "notes_on_the_results": {"doubts": ["The whole precursor binds more strongly once it has entered between the inhibitors, which is listed as a reaction."]}}, "reactions": [{"sort": "scission of its Mo–CO bond", "equation": "Mo(cht)(CO)₃ → Mo(cht)(CO)₂* + CO*", "outcome": "Its products didn't keep their bonds as DFT relaxed them."}, {"sort": "an attack at a lone pair of the inhibitor's O", "equation": "[CH₂O]* + Mo(cht)(CO)₃ → [CH₂O]Mo(cht)(CO)₂* + CO"}, {"sort": "the whole precursor's entry between the inhibitors, to bind there", "equation": "Mo(cht)(CO)₃ → Mo(cht)(CO)₃*, between the inhibitors"}], "rates": {"celsius": [150, 250, 350], "gas_pressure_Pa": 10, "log10_collisions_with_a_site_per_second": [4.2, 4.1, 4.1], "the_whole_molecule": {"vibrations": "estimated", "entropy_of_adsorption_J_per_mol_K_at_250_C_and_1_bar": -192, "desorption": {"log10_prefactor_per_second_at_250_C": 17.9, "arrhenius_activation_energy_eV_at_250_C": {"r²SCAN+rVV10": 0.66, "rev-vdW-DF2": 0.54, "optB88-vdW": 0.82}, "log10_rate_constant_per_second": {"r²SCAN+rVV10": [10.0, 11.5, 12.6], "rev-vdW-DF2": [11.4, 12.7, "at once"], "optB88-vdW": [8.1, 10.0, 11.3], "spread": [3.3, 2.7, null]}}, "log10_share_of_sites_taken_if_it_did_not_react": {"r²SCAN+rVV10": [-5.8, -7.4, -8.4], "rev-vdW-DF2": [-7.2, -8.5, -9.4], "optB88-vdW": [-3.9, -5.9, -7.2], "spread": [3.3, 2.6, 2.2]}}, "reactions": [{"equation": "[CH₂O]* + Mo(cht)(CO)₃ → [CH₂O]Mo(cht)(CO)₂* + CO, where the inhibitor's group is in square brackets", "note": "Its energy rises all the way to its products, with no transition state.", "vibrations": "estimated", "log10_rate_per_site_per_second_if_it_were_the_only_reaction": {"r²SCAN+rVV10": [-25.6, -20.4, -16.8], "rev-vdW-DF2": [-28.3, -22.6, -18.6], "optB88-vdW": [-25.0, -19.9, -16.4], "spread": [3.3, 2.7, 2.2]}}, {"equation": "Mo(cht)(CO)₃ → Mo(cht)(CO)₃*, between the inhibitors"}]}}, "on_the_layer_with_one_molecule_missing": {"the_layer_alone": {"room_above_the_roomiest_site_Å": 3.9, "work_function_eV": 3.28, "dipole_e_Å": 1.34}, "binding": {"doubts": ["Some of these results are doubtful; see the notes after them."], "value": {"quantity": "adsorption energy of the whole precursor, which is negative where it binds", "eV": {"r²SCAN+rVV10": -2.5, "optB88-vdW": -2.02, "rev-vdW-DF2": -2.06}, "agreement": "The slab's 3 methods with dispersion agree on the sign, and span 0.48 eV, or 19% of r²SCAN+rVV10's value."}, "held_by": "bonding of its C to the face's Mo", "shortest_distances_Å": {"its C to the face's Mo": 2.26}, "height_of_its_Mo_above_the_undisturbed_layer's_highest_heavy_atom_Å": -1.1, "bader_charge_of_the_bound_molecule_e": -1.66, "notes_on_the_results": {"doubts": ["The relaxation of the bound precursor stopped short, with a largest force of 0.12 eV/Å, so its energy is too high."]}}, "reactions": [{"sort": "scission of its Mo–CO bond", "equation": "Mo(cht)(CO)₃ → Mo(cht)(CO)₂* + CO*", "outcome": "DFT converged a saddle. That top lies below the bound precursor, so no barrier from there was found.", "doubts": ["Some of these results are doubtful; see the notes after them."], "values": [{"quantity": "energy of the saddle, from the layer and the gas apart", "eV": {"r²SCAN+rVV10": -5.96, "optB88-vdW": -5.25, "rev-vdW-DF2": -5.35}, "agreement": "The slab's 3 methods with dispersion agree on the sign, and span 0.71 eV, or 12% of r²SCAN+rVV10's value."}, {"quantity": "that top less the same reaction's on the clean face, each from its own reactants apart, in its own cell and at its own best site, which needn't be the same one", "eV": {"r²SCAN+rVV10": -0.36, "optB88-vdW": -0.6, "rev-vdW-DF2": -0.41}, "agreement": "The slab's 3 methods with dispersion agree on the sign, and span 0.24 eV, or 67% of r²SCAN+rVV10's value."}, {"quantity": "reaction energy with all the products on the surface, from the layer and the gas apart", "eV": {"r²SCAN+rVV10": -5.96, "optB88-vdW": -5.2, "rev-vdW-DF2": -5.34}, "agreement": "The slab's 3 methods with dispersion agree on the sign, and span 0.76 eV, or 13% of r²SCAN+rVV10's value."}], "states": [{"state": "the reaction's top", "energy_eV": -5.96, "lengths_Å": {"Mo139–C155": 2.92, "Mo139–Mo87": 2.67, "C155–Mo87": 2.5}, "height_of_its_Mo_above_the_undisturbed_layer's_highest_heavy_atom_Å": -3.2, "bonded_neighbours_Å": {"Mo87": "C157 2.26, C155 2.50, 11 Mo at 2.65 to 3.29", "Mo139": "C157 2.05, C159 2.06, C145 2.26, C144 2.28, C146 2.28, C143 2.37, Mo87 2.67, Mo68 2.83, Mo86 2.86, Mo69 3.40", "C155": "O156 1.26, Mo69 1.99, Mo67 2.23, Mo87 2.50"}, "bader_charges_e": {"Mo87": 0.38, "Mo139": 1.17, "C155": 0.04}, "work_function_eV": 3.61, "dipole_e_Å": 1.04}, {"state": "the products on the surface", "energy_eV": -5.96, "lengths_Å": {"Mo139–C155": 3.57, "Mo139–Mo87": 2.83, "C155–Mo87": 2.82}, "height_of_its_Mo_above_the_undisturbed_layer's_highest_heavy_atom_Å": -3.1, "bonded_neighbours_Å": {"Mo87": "C157 2.24, 11 Mo at 2.66 to 3.24", "Mo139": "8 C at 2.06 to 2.45, Mo87 2.83, Mo86 2.84, Mo68 2.84", "C155": "O156 1.24, Mo69 1.97, Mo67 2.22, Mo70 2.58"}, "bader_charges_e": {"Mo87": 0.35, "Mo139": 1.15, "C155": 0.15}, "work_function_eV": 3.41, "dipole_e_Å": 1.21}], "positions_Å": {"the reaction's top": "Mo67 6.12 6.48 12.73; Mo68 4.13 11.38 12.64; Mo69 3.90 8.62 12.74; Mo81 9.59 12.38 12.72; Mo82 9.16 9.68 12.62; Mo85 7.26 14.60 12.74; Mo86 6.90 11.89 12.51; Mo87 6.56 9.17 12.68; Mo88 4.57 14.01 12.61; Mo139 5.77 10.58 14.79; C140 5.78 12.68 17.34; C141 4.38 12.25 17.58; C142 3.83 11.08 17.21; C143 4.48 9.91 16.65; C144 5.84 9.50 16.80; C145 6.91 10.41 16.74; C146 6.68 11.80 16.50; H147 5.76 13.68 16.89; H148 6.29 12.83 18.31; H149 3.73 13.00 18.04; H150 2.76 10.98 17.35; H151 3.80 9.08 16.46; H152 6.07 8.44 16.75; H153 7.92 10.01 16.70; H154 7.58 12.34 16.18; C155 5.05 7.83 14.15; O156 5.63 6.96 14.85; C157 7.68 10.59 14.04; O158 8.95 10.84 14.41; C159 5.44 12.47 14.05; O160 5.72 13.77 14.37"}, "notes_on_the_results": {"doubts": ["Its saddle wasn't followed down to the reactants and the products.", "The search moved inhibitors by up to 2.6 Å across the face, and the energies include that. No barrier to those moves was calculated, so the layer may block more than this shows."]}}, {"sort": "the reaction of a pose as DFT relaxed it", "equation": "Mo(cht)(CO)₃ → its products* (Mo–C parted)", "outcome": "A pose that the learned potential had reached from the gas, with springs keeping the precursor whole, reacted as DFT relaxed it. No barrier before that pose was searched for.", "doubts": ["Some of these results are doubtful; see the notes after them."], "values": [{"quantity": "reaction energy with all the products on the surface, from the layer and the gas apart", "eV": {"r²SCAN+rVV10": -5.84, "optB88-vdW": -5.04, "rev-vdW-DF2": -5.19}, "agreement": "The slab's 3 methods with dispersion agree on the sign, and span 0.80 eV, or 14% of r²SCAN+rVV10's value."}], "states": [{"state": "the products on the surface", "energy_eV": -5.84, "height_of_its_Mo_above_the_undisturbed_layer's_highest_heavy_atom_Å": -3.1, "bonded_neighbours_Å": {"Mo139": "8 C at 2.07 to 2.45, Mo87 2.82, Mo86 2.83, Mo68 2.85"}, "bader_charges_e": {"Mo139": 1.14}, "work_function_eV": 3.39, "dipole_e_Å": 1.23}], "notes_on_the_results": {"doubts": ["The search moved inhibitors by up to 2.6 Å across the face, and the energies include that. No barrier to those moves was calculated, so the layer may block more than this shows."]}}], "not_searched": ["No further reaction was searched, since in the learned potential the precursor reacts freely with the face itself."], "rates": {"celsius": [150, 250, 350], "gas_pressure_Pa": 10, "log10_collisions_with_a_site_per_second": [4.2, 4.1, 4.1], "the_whole_molecule": {"vibrations": "estimated", "entropy_of_adsorption_J_per_mol_K_at_250_C_and_1_bar": -216, "desorption": {"log10_prefactor_per_second_at_250_C": 19.2, "arrhenius_activation_energy_eV_at_250_C": {"r²SCAN+rVV10": 2.51, "rev-vdW-DF2": 2.06, "optB88-vdW": 2.03}, "log10_rate_constant_per_second": {"r²SCAN+rVV10": [-10.7, -4.9, -1.1], "rev-vdW-DF2": [-5.4, -0.7, 2.5], "optB88-vdW": [-5.0, -0.3, 2.8], "spread": [5.7, 4.6, 3.9]}}, "log10_share_of_sites_taken_if_it_did_not_react": {"r²SCAN+rVV10": [0.0, 0.0, 0.0], "rev-vdW-DF2": [0.0, 0.0, 0.0], "optB88-vdW": [0.0, 0.0, 0.0], "spread": [0.0, 0.0, 0.0]}}, "reactions": [{"equation": "Mo(cht)(CO)₃ → Mo(cht)(CO)₂* + CO*", "vibrations": "estimated", "over_its_transition_state_from_the_bound_molecule": {"log10_rate_constant_per_second": {"r²SCAN+rVV10": ["at once", "at once", "at once"], "rev-vdW-DF2": ["at once", "at once", "at once"], "optB88-vdW": ["at once", "at once", "at once"]}}, "log10_reverse_rate_constant_per_second": {"r²SCAN+rVV10": ["at once", "at once", "at once"], "rev-vdW-DF2": ["at once", "at once", "at once"], "optB88-vdW": ["at once", "at once", "at once"]}, "log10_chance_that_a_colliding_molecule_reacts_before_it_leaves": {"r²SCAN+rVV10": [0.0, 0.0, 0.0], "rev-vdW-DF2": [0.0, 0.0, 0.0], "optB88-vdW": [0.0, 0.0, 0.0], "spread": [0.0, 0.0, 0.0]}, "log10_rate_per_site_per_second_if_it_were_the_only_reaction": {"r²SCAN+rVV10": [4.2, 4.1, 4.1], "rev-vdW-DF2": [4.2, 4.1, 4.1], "optB88-vdW": [4.2, 4.1, 4.1], "spread": [0.0, 0.0, 0.0]}}, {"equation": "Mo(cht)(CO)₃ → its products* (Mo–C parted)", "note": "No barrier was found on the path to its product, so its rate is an upper limit.", "vibrations": "estimated", "log10_rate_per_site_per_second_if_it_were_the_only_reaction": {"r²SCAN+rVV10": [4.2, 4.1, 4.1], "rev-vdW-DF2": [4.2, 4.1, 4.1], "optB88-vdW": [4.2, 4.1, 4.1], "spread": [0.0, 0.0, 0.0]}}]}}, "run_times": ["annealing of the layer with the learned potential PET-MAD and D3(BJ), 2 runs (138 to 163 atoms): 267 to 391 s each on 16 vCPUs (Intel Xeon).", "search for the precursor's poses on the layer with the learned potential PET-MAD and D3(BJ), 2 runs (160 to 185 atoms): 659 to 899 s each on 16 vCPUs (Intel Xeon).", "search for the precursor's reaction in the layer with the learned potential PET-MAD and D3(BJ), 3 runs (160 to 185 atoms): 2,618 to 3,411 s each on 16 vCPUs (AMD EPYC, Intel Xeon).", "r²SCAN+rVV10 relaxation of a molecule in the DFT code, with the learned potential PET-MAD choosing the steps (22 atoms): 38 s on 16 vCPUs (AMD EPYC).", "r²SCAN+rVV10 single point of a molecule in the DFT code, with a search for lower electronic states (22 atoms): 77 s on 16 vCPUs (AMD EPYC).", "r²SCAN+rVV10 relaxation, with the learned potential PET-MAD choosing the steps, 17 runs (138 to 185 atoms): 183 to 4,248 s each on 16 vCPUs (AMD EPYC, Intel Xeon).", "anneals by molecular dynamics, and relaxations with a learned potential, and not DFT, 4 runs (160 to 185 atoms): 128 to 172 s each on one shared H100.", "r²SCAN+rVV10 single point, with a search for lower electronic states, 12 runs (138 to 185 atoms): 1,251 to 4,455 s each on 16 vCPUs (AMD EPYC, Intel Xeon).", "r²SCAN+rVV10 held relaxation, with the learned potential PET-MAD choosing the steps (185 atoms): 426 s on 16 vCPUs (AMD EPYC).", "r²SCAN+rVV10 search for a saddle in the DFT code, with the learned potential PET-MAD choosing the steps, 4 runs (160 to 185 atoms): 1,047 to 9,369 s each on 16 vCPUs (AMD EPYC, Intel Xeon).", "r²SCAN+rVV10 search for a saddle in the DFT code, with the learned potential PET-MAD choosing the steps (185 atoms): 3,441 s on 32 vCPUs (AMD EPYC).", "r²SCAN+rVV10 single point, with a search for lower electronic states (185 atoms): 497 s on 32 vCPUs (AMD EPYC).", "r²SCAN+rVV10 relaxation of a molecule in the DFT code, with the learned potential PET-MAD choosing the steps (2 atoms): 14 s on 8 vCPUs (AMD EPYC).", "r²SCAN+rVV10 single point of a molecule in the DFT code, with a search for lower electronic states (2 atoms): 18 s on 8 vCPUs (AMD EPYC).", "rev-vdW-DF2 single point, with a search for lower electronic states, 11 runs (138 to 185 atoms): 550 to 4,056 s each on 16 vCPUs (AMD EPYC, Intel Xeon).", "optB88-vdW single point, with a search for lower electronic states, 11 runs (138 to 185 atoms): 571 to 2,811 s each on 16 vCPUs (AMD EPYC, Intel Xeon).", "rev-vdW-DF2 single point of a molecule in the DFT code, with a search for lower electronic states (22 atoms): 23 s on 16 vCPUs (AMD EPYC).", "optB88-vdW single point of a molecule in the DFT code, with a search for lower electronic states (22 atoms): 21 s on 16 vCPUs (AMD EPYC).", "rev-vdW-DF2 single point, with a search for lower electronic states (185 atoms): 1,344 s on 32 vCPUs (Intel Xeon).", "optB88-vdW single point, with a search for lower electronic states (185 atoms): 397 s on 32 vCPUs (AMD EPYC).", "rev-vdW-DF2 single point of a molecule in the DFT code, with a search for lower electronic states (2 atoms): 12 s on 8 vCPUs (AMD EPYC).", "optB88-vdW single point of a molecule in the DFT code, with a search for lower electronic states (2 atoms): 10 s on 8 vCPUs (AMD EPYC)."]}